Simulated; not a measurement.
{"material": "amorphous SiO₂/largely crystalline HfO₂ with an oxide layer of 50% Be and 50% Mg", "family": "dipole layers between amorphous silica and largely crystalline hafnia", "design": {"dopant": "Mg", "codopant": "Be", "share": 50}, "added_cations_1e14_per_cm2": {"Be": 3.63, "Mg": 3.63}, "method": "Learned potentials made this structure. NEP89 quenched the two films, and PET-MAD relaxed them, and then, with every mass set to 25 u, melted the middle of the stack at 5000 K, held it at 3200 K for 4.5 ps, cooled it to 1400 K in 9 ps and then to 100 K, and relaxed it. r²SCAN at 500 eV (PAW, Γ point, dipole correction) then relaxed it for up to 12 steps, towards 0.12 eV/Å. Atoms tagged 0 stayed where the potentials put them, and those tagged 2 moved as one body. The undoped stacks' and crystalline oxides' values were calculated beforehand in the DFT code, with the same PAW files. A threshold shift is the vacuum step of a blank, which is the same stack with a layer of HfO₂, less this stack's.", "check_against_measurements": "This method missed its check: for six elements, differences between mean shifts were 0.32 V off, where 0.25 was allowed and predicting no change gives 0.44. That supports a large change's direction, and not its size. The other quantities are unchecked. No measured shift was compared for Be.", "limits": "There is no silicon channel, gate metal or fixed charge, and the layer was put at the interface by hand. The potentials have no explicit long-range electrostatics. PET-MAD's energies favour large dipoles more than r²SCAN's do, so it probably exaggerates differences between layers. The slab's free faces can set its gap. The melt's height is fixed by an assumed volume for each oxide, which the added thickness mostly repeats.", "note": "This is one small glass. Its step scatters from glass to glass by 0.6 to 1.2 V, depending on the layer, so only the mean of many is a prediction. A state's shares are as the DFT code divides it among the atoms, and another division would give other shares.", "zero_of_the_shifts": "The blank only adds HfO₂ to HfO₂, which should shift nothing, yet its vacuum step lies 0.26 ± 0.05 V from that of the stack with no layer, for an unknown cause. So the zero of these shifts is unsure by about that much, and those from the blank were mostly more negative than the measured ones. This layer's mean shift is negative from the blank and positive from the stack with no layer, so the calculation doesn't show which way it moves a threshold.", "threshold_shift_of_all_cells_V": {"mean": -0.134, "standard_error": 0.073, "cells": 125, "mean_from_the_stack_with_no_layer": 0.137}, "r2SCAN": {"vacuum_step_hafnia_less_silica_eV": -1.818, "slab_gap_eV": 3.962, "highest_filled_state_shares": {"O": 0.93, "Si": 0.01, "Hf": 0.0, "Be": 0.03, "Mg": 0.02}, "lowest_empty_state_shares": {"O": 0.4, "Si": 0.0, "Hf": 0.59, "Be": 0.0, "Mg": 0.0}, "threshold_shift_V": 0.589, "largest_force_left_eV_per_angstrom": 0.571, "dopants": {"Be": {"effective_coordination_number": 2.81, "oxygen_bond_angstrom": 1.543, "share_of_its_oxygens_on_Si": 0.6, "share_of_its_oxygens_on_Hf": 0.3}, "Mg": {"effective_coordination_number": 4.35, "oxygen_bond_angstrom": 2.033, "share_of_its_oxygens_on_Si": 0.41, "share_of_its_oxygens_on_Hf": 0.59}}, "Si_O_Si_bridges": 42, "oxygens_on_one_Si": 12, "O_O_bonds": 0}, "structure_from_the_learned_potentials": {"cell_angstrom": [10.5, 10.5, 28.0], "elements": "O Si O O Si Si O O O O O Si O Si O Si O O Si O O O O Si Si O Si O Si O Si O O O Si Si O O Si O O O Si O Si O Si Si Si O O O Si Si O O O Si O O O O O O O Si O O O O O O O O O Hf Hf O O O O O O O O Hf O O O O O O O Hf O O O O O O Hf Hf O O O O Hf O Hf Hf O O O Hf Hf O O O O Hf O O O Hf O Hf O O O Hf Hf Hf O Hf O Hf O Hf Hf Hf Hf O O Hf O O Be Be O Mg Mg O O O Mg Be O Be Mg O", "tags": "1000001100100110001011011011110010101011100100010011000011100010000010102122111222221221122212122111122111111221111212211121222222222211112211111111111111111111", "positions_angstrom": [[8.423, 9.125, 9.697], [5.124, 1.172, 6.273], [5.323, 3.706, 8.611], [8.865, 1.651, 5.976], [7.66, 2.62, 6.495], [10.136, 1.412, 6.946], [3.444, 5.517, 14.956], [3.731, 0.627, 10.267], [8.237, 4.099, 6.242], [4.528, 6.225, 8.617], [9.606, 5.696, 12.244], [8.641, 9.618, 8.103], [7.549, 8.554, 5.251], [3.859, 2.528, 13.231], [4.979, 3.392, 14.019], [0.167, 6.698, 8.637], [8.772, 8.165, 7.401], [3.753, 8.69, 9.078], [2.893, 10.007, 9.455], [9.89, 0.076, 7.824], [9.269, 1.825, 10.388], [5.376, 9.854, 11.84], [0.75, 8.021, 7.841], [0.402, 6.433, 11.603], [1.504, 9.223, 12.042], [2.434, 0.303, 8.137], [7.514, 8.04, 10.615], [7.775, 6.401, 10.591], [2.169, 3.95, 11.007], [3.372, 4.269, 10.0], [5.025, 7.752, 8.661], [9.002, 6.321, 5.432], [6.238, 1.484, 10.203], [10.246, 2.674, 7.974], [9.595, 1.002, 15.798], [6.013, 2.256, 8.808], [0.555, 10.219, 12.927], [3.163, 4.462, 7.214], [10.12, 2.924, 9.611], [1.583, 5.37, 11.48], [7.629, 8.525, 12.199], [3.552, 1.296, 5.893], [1.809, 5.321, 6.911], [4.938, 1.884, 12.208], [9.44, 5.14, 6.461], [1.423, 5.681, 8.464], [2.34, 0.419, 6.527], [8.546, 5.072, 11.133], [8.935, 7.883, 5.792], [7.305, 10.165, 7.378], [1.685, 9.53, 10.46], [10.244, 0.099, 17.086], [4.047, 4.688, 8.606], [1.264, 8.144, 6.292], [5.156, 1.198, 7.911], [0.493, 4.634, 6.191], [6.083, 8.062, 9.835], [5.099, 0.716, 11.104], [2.916, 9.464, 12.844], [9.471, 5.82, 7.938], [0.996, 1.225, 6.121], [10.416, 8.448, 5.388], [9.451, 4.376, 9.968], [2.024, 6.709, 6.045], [6.22, 2.295, 5.783], [6.49, 9.203, 6.33], [7.465, 2.416, 8.099], [5.609, 8.139, 7.186], [10.439, 7.053, 10.167], [2.268, 9.375, 6.004], [1.123, 2.994, 10.248], [5.518, 10.246, 5.595], [4.4, 5.103, 22.699], [3.042, 1.66, 18.768], [6.884, 10.352, 20.931], [8.359, 3.352, 22.318], [9.308, 6.648, 18.648], [5.434, 8.612, 19.091], [2.169, 8.58, 15.281], [1.634, 3.349, 20.932], [4.402, 8.601, 22.695], [6.881, 3.353, 20.936], [9.607, 3.361, 20.731], [4.402, 1.602, 22.696], [2.922, 8.69, 18.718], [5.769, 5.103, 21.226], [4.36, 10.354, 20.739], [2.969, 5.093, 18.874], [5.504, 3.127, 16.991], [1.634, 6.849, 20.935], [1.96, 1.597, 22.746], [9.654, 1.604, 22.684], [8.498, 2.105, 16.252], [0.521, 5.099, 21.218], [2.325, 0.007, 16.816], [7.214, 8.603, 22.747], [1.959, 5.097, 22.747], [0.34, 1.712, 19.087], [2.799, 3.453, 16.95], [5.546, 1.614, 19.116], [1.513, 1.8, 17.442], [0.524, 8.598, 21.215], [4.356, 6.854, 20.74], [5.43, 5.16, 19.088], [8.144, 8.256, 18.474], [7.73, 10.175, 16.97], [6.669, 1.484, 17.366], [5.149, 7.228, 16.794], [1.921, 0.01, 14.58], [0.524, 1.598, 21.214], [7.215, 1.601, 22.746], [7.837, 1.404, 12.611], [9.025, 10.405, 14.747], [9.068, 10.079, 18.66], [4.28, 3.432, 18.636], [1.96, 8.6, 22.746], [5.262, 0.009, 17.061], [6.883, 6.852, 20.936], [1.637, 10.35, 20.929], [1.521, 5.122, 17.51], [0.599, 1.464, 15.287], [5.024, 7.981, 13.619], [9.653, 5.104, 22.692], [9.356, 3.276, 18.619], [9.654, 8.6, 22.687], [8.36, 6.85, 22.319], [4.354, 3.357, 20.741], [9.607, 6.853, 20.73], [7.212, 5.102, 22.749], [3.105, 3.348, 22.325], [8.36, 10.35, 22.316], [5.772, 1.601, 21.224], [9.61, 10.353, 20.73], [3.107, 10.348, 22.322], [0.186, 8.724, 18.998], [3.866, 7.301, 15.245], [0.254, 3.48, 17.163], [4.247, 6.846, 18.625], [3.106, 6.848, 22.325], [5.772, 8.602, 21.224], [4.078, 10.38, 18.632], [8.191, 1.542, 18.784], [2.673, 6.851, 17.122], [1.493, 8.532, 17.343], [2.71, 3.243, 12.365], [3.225, 1.425, 14.225], [7.958, 9.621, 15.508], [4.43, 9.055, 12.699], [8.333, 4.964, 18.352], [4.281, 3.96, 15.677], [6.444, 8.648, 17.258], [7.682, 3.828, 11.732], [7.114, 8.548, 14.993], [0.956, 7.73, 12.375], [8.842, 10.28, 12.772], [6.623, 8.298, 13.584], [0.298, 5.089, 19.141], [8.274, 2.24, 11.44], [6.594, 2.798, 13.051], [0.171, 6.804, 17.15]]}, "structure_after_r2SCAN": {"cell_angstrom": [10.5, 10.5, 28.0], "elements": "O Si O O Si Si O O O O O Si O Si O Si O O Si O O O O Si Si O Si O Si O Si O O O Si Si O O Si O O O Si O Si O Si Si Si O O O Si Si O O O Si O O O O O O O Si O O O O O O O O O Hf Hf O O O O O O O O Hf O O O O O O O Hf O O O O O O Hf Hf O O O O Hf O Hf Hf O O O Hf Hf O O O O Hf O O O Hf O Hf O O O Hf Hf Hf O Hf O Hf O Hf Hf Hf Hf O O Hf O O Be Be O Mg Mg O O O Mg Be O Be Mg O", "tags": "1000001100100110001011011011110010101011100100010011000011100010000010102122111222221221122212122111122111111221111212211121222222222211112211111111111111111111", "positions_angstrom": [[8.416, 9.153, 9.696], [5.124, 1.172, 6.273], [5.323, 3.706, 8.611], [8.865, 1.651, 5.976], [7.66, 2.62, 6.495], [10.136, 1.412, 6.946], [2.941, 5.972, 14.775], [3.768, 0.616, 10.29], [8.237, 4.099, 6.242], [4.528, 6.225, 8.617], [9.646, 5.76, 12.253], [8.641, 9.618, 8.103], [7.549, 8.554, 5.251], [3.845, 2.682, 13.177], [4.884, 3.586, 14.014], [0.167, 6.698, 8.637], [8.772, 8.165, 7.401], [3.753, 8.69, 9.078], [2.918, 10.022, 9.445], [9.89, 0.076, 7.824], [9.184, 1.894, 10.391], [5.358, 9.975, 11.954], [0.75, 8.021, 7.841], [0.403, 6.533, 11.587], [1.395, 9.353, 11.955], [2.434, 0.303, 8.137], [7.498, 8.079, 10.609], [7.79, 6.456, 10.63], [2.127, 4.051, 10.97], [3.355, 4.267, 9.977], [5.025, 7.752, 8.661], [9.002, 6.321, 5.432], [6.248, 1.521, 10.213], [10.246, 2.674, 7.974], [9.157, 1.553, 15.283], [6.013, 2.256, 8.808], [0.351, 10.388, 12.664], [3.163, 4.462, 7.214], [10.072, 2.961, 9.614], [1.609, 5.513, 11.396], [7.542, 8.637, 12.161], [3.552, 1.296, 5.893], [1.809, 5.321, 6.911], [4.928, 2.005, 12.213], [9.44, 5.14, 6.461], [1.423, 5.681, 8.464], [2.34, 0.419, 6.527], [8.557, 5.124, 11.174], [8.935, 7.883, 5.792], [7.305, 10.165, 7.378], [1.66, 9.562, 10.38], [9.669, 1.13, 16.803], [4.047, 4.688, 8.606], [1.264, 8.144, 6.292], [5.156, 1.198, 7.911], [0.493, 4.634, 6.191], [6.073, 8.077, 9.833], [5.118, 0.816, 11.153], [2.763, 9.706, 12.777], [9.471, 5.82, 7.938], [0.996, 1.225, 6.121], [10.416, 8.448, 5.388], [9.409, 4.423, 9.972], [2.024, 6.709, 6.045], [6.22, 2.295, 5.783], [6.49, 9.203, 6.33], [7.465, 2.416, 8.099], [5.609, 8.139, 7.186], [10.412, 7.113, 10.148], [2.268, 9.375, 6.004], [1.067, 3.063, 10.275], [5.518, 10.246, 5.595], [3.949, 5.779, 22.433], [2.566, 2.235, 18.467], [6.433, 11.028, 20.665], [7.908, 4.028, 22.052], [8.877, 7.355, 18.364], [5.016, 9.265, 18.817], [1.762, 9.079, 15.079], [1.183, 4.025, 20.666], [3.951, 9.277, 22.43], [6.43, 4.029, 20.67], [9.156, 4.036, 20.465], [3.951, 2.278, 22.43], [2.507, 9.314, 18.457], [5.318, 5.779, 20.96], [3.908, 11.03, 20.473], [2.51, 5.672, 18.608], [5.049, 3.795, 16.776], [1.183, 7.525, 20.669], [1.509, 2.273, 22.48], [9.203, 2.28, 22.418], [7.797, 2.498, 15.284], [0.07, 5.775, 20.952], [1.688, 0.579, 16.517], [6.763, 9.279, 22.481], [1.508, 5.772, 22.482], [-0.126, 2.39, 18.862], [2.312, 4.027, 16.689], [5.108, 2.219, 18.827], [0.991, 2.417, 17.168], [0.073, 9.274, 20.949], [3.905, 7.53, 20.474], [4.977, 5.794, 18.84], [7.737, 8.959, 18.198], [7.294, 10.824, 16.691], [6.169, 2.119, 16.983], [4.697, 7.825, 16.535], [1.518, 0.49, 14.358], [0.073, 2.274, 20.948], [6.764, 2.277, 22.48], [7.785, 1.486, 12.622], [8.933, 10.561, 14.634], [8.638, 10.832, 18.351], [3.803, 4.034, 18.375], [1.509, 9.276, 22.48], [4.784, 0.65, 16.754], [6.432, 7.528, 20.67], [1.186, 11.025, 20.663], [1.097, 5.717, 17.207], [0.154, 2.033, 14.776], [4.798, 8.14, 13.506], [9.202, 5.78, 22.426], [8.923, 4.034, 18.395], [9.203, 9.276, 22.421], [7.909, 7.526, 22.053], [3.903, 4.033, 20.475], [9.156, 7.529, 20.464], [6.761, 5.778, 22.483], [2.654, 4.024, 22.059], [7.909, 11.026, 22.05], [5.32, 2.277, 20.958], [9.159, 11.028, 20.464], [2.656, 11.024, 22.056], [-0.257, 9.475, 18.66], [3.411, 7.758, 14.991], [-0.275, 4.104, 16.86], [3.829, 7.453, 18.362], [2.655, 7.524, 22.059], [5.321, 9.278, 20.958], [3.672, 10.996, 18.384], [7.73, 2.361, 18.288], [2.258, 7.41, 16.906], [1.094, 9.09, 17.086], [2.683, 3.41, 12.347], [3.061, 1.644, 14.15], [7.66, 10.074, 15.325], [4.244, 9.256, 12.643], [7.887, 5.695, 18.071], [3.825, 4.416, 15.372], [6.005, 9.261, 16.931], [7.703, 3.912, 11.832], [6.786, 9.022, 14.829], [0.92, 7.85, 12.363], [8.738, 10.335, 12.624], [6.352, 8.675, 13.42], [-0.138, 5.743, 18.864], [8.203, 2.343, 11.472], [6.762, 2.926, 13.392], [-0.251, 7.432, 16.878]]}, "run_times": ["melt and quench of 2 cells with the learned potential PET-MAD, 64 runs (160 atoms): 2,148 to 7,943 s each on 4 vCPUs (AMD EPYC, Intel Xeon).", "r²SCAN relaxation, 126 runs (160 atoms): 101 to 791 s each on 16 vCPUs (AMD EPYC, Intel Xeon).", "HSE06 single point, 4 runs (160 atoms): 426 to 880 s each on 16 vCPUs (AMD EPYC, Intel Xeon)."]}